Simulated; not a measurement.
{"formula": "Sn2VI6", "space_group": "C2/m", "property": "Mössbauer parameters", "of": {"nucleus": "119Sn"}, "method": {"name": "r²SCAN+rVV10", "program": "dft", "known_error": "In our tests its isomer shifts missed 27 measured ones by 0.12 mm/s on average, and its splittings were typically a quarter off, and too large for tin(II)."}, "notes": ["The parameters are for atoms at rest. Velocities are for the γ ray of 23.87 keV. They are calculated without the U, on the structure and in the magnetic order that r²SCAN+U+rVV10 gave. The splitting has the sign of eQVzz, for the excited level's tabulated quadrupole moment Q of −132 mb (Stone, IAEA, INDC(NDS)-0833, 2021).", "The hyperfine field rests on the calculated magnetic order, leaves out its orbital and dipolar parts, and isn't given as a value. At Sb in Pd₂MnSb it was 15% too large (Phys. Rev. C 13, OSTI 7362589).", "The isomer shift is against CaSnO₃ or SnO₂, from the density at the nucleus by a straight line that is fitted to the measured shifts of 27 sites. How well it ranks similar crystals hasn't been tested.", "Spin–orbit coupling is left out, which can move the gradients at and beside Sn and I. In our tests it moved some heavy elements' by next to nothing, and Bi's in Bi₂Se₃ by over half.", "The gradients are those of the magnetic state, whose order, uneven filling of the orbitals or slight distortion can give a site a gradient or an asymmetry that the structure's symmetry forbids.", "The remaining notes are on the crystal's structure and ground state.", "In our tests on five chlorides and bromides, the gap in r²SCAN with a U was up to 1.5 eV too narrow.", "With spin–orbit coupling a gap in r²SCAN+U+rVV10 is usually too narrow, so it needn't be nearer the real one than the gap without.", "r²SCAN+U+rVV10 can choose the wrong magnetic order, or give one to a crystal that really has none."], "caution": "The crystal's structure or ground state is in some doubt; see the notes after the results.", "values": {"sites": {"Sn": {"isomer_shift_mm_per_s": 4.04, "quadrupole_splitting_mm_per_s": -0.12, "Vzz_1e21_V_per_m2": 1.39, "asymmetry": 0.48, "Vzz_axis": "at 40° to its shortest bond (to I)", "contact_hyperfine_field_T": null}}}, "structure": {"cell": {"a": 16.088, "b": 4.306, "c": 10.285, "beta": 103.96}, "sites": [["Sn", "4i", 0.3349, 0, 0.6676], ["V", "2a", 0, 0, 0], ["I", "4i", 0.017, 0, 0.2859], ["I", "4i", 0.3106, 0, 0.3463], ["I", "4i", 0.3748, 0, 0.9799]], "relaxed_in": "r²SCAN+U+rVV10 (U = 1 eV on V)", "starting_structure": "a calculated one from the Alexandria database"}, "ground_state": {"method": "r²SCAN+U+rVV10", "program": "dft", "energy_above_hull_meV_per_atom": 20, "magnetic_order": "ferromagnetic", "kind_of_order_is_decided_in_this_method": false}, "notes_on_the_results": {"notes": ["At Sn the calculation gives a contact hyperfine field of +1.7 T, counted as positive along the crystal's net spin moment.", "By Löwdin's projections, Sn's valence shell holds 1.98 s and 1.70 p electrons, of which the p orbital along the axis of Vzz holds 0.56 electrons, and the two across it 0.57 each on average. These counts move charge from anions to cations, so they compare only between sites with like neighbours, and to about 0.03 electron. In our tests an imbalance of under 0.2 electron followed the gradient poorly. In a few test crystals an s electron was worth about +3.6 mm/s of shift, and a p electron −0.4.", "The remaining notes are on the crystal's structure and ground state.", "The magnetic order is undecided, since the lowest states are too close to rank with confidence.", "The gap depends on the order: in r²SCAN+U+rVV10 and on the same k-points, another state, with opposed spins and no net moment, has a gap that is 0.16 eV wider."]}, "run_times": {"this_property": ["r²SCAN+rVV10 single point (9 atoms, 36 k-points, spin-polarised): 30 s on 4 vCPUs (Intel Xeon).", "r²SCAN+rVV10 single point (9 atoms, 120 k-points, spin-polarised): 18 s on 16 vCPUs (Intel Xeon).", "r²SCAN+rVV10 single point with electric field gradients (9 atoms, 120 k-points, spin-polarised): 61 s on 16 vCPUs (Intel Xeon).", "r²SCAN+rVV10 single point (9 atoms, 120 k-points, spin-polarised): 53 s on 16 vCPUs (Intel Xeon).", "Together these used 37 vCPU-minutes."]}}